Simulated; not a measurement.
{"formula": "MgNiCo2O6", "space_group": "P-1", "property": "magnetic ground state among collinear orders", "method": {"name": "r²SCAN+U (U = 2.4 eV on Ni and 2.3 eV on Co)", "program": "dft", "known_error": "On oxides and halides with a U in our tests, it told rightly whether a magnet has a net moment or is an antiferromagnet in 158 of 184, missed measured ordered moments by 0.3 μB on average, and gave an order to 10 of 11 that really have none. Its competing phases and elements may have used any of our builds. Put on one zero, their energies agreed within 0.13 meV per atom in nine of ten, but about one magnetic run in fifty ended in another state."}, "notes": ["The moments are spins alone, and a site's is that within a sphere whose radius is about 0.4 of its atom's shortest bond.", "A label such as O1 counts that element's sites, in the structure's order.", "The crystal's structure is within 0.1 Å of space group C2/m.", "In our tests on oxides, the gap in r²SCAN with a U missed measured ones by 0.5 eV on average, and was about as often too wide as too narrow.", "With a U, an order of the d orbitals can distort a crystal far more than it really does."], "caution": "Some of these results are doubtful; see the notes after them.", "structure": {"cell": {"a": 2.852, "b": 5.914, "c": 6.335, "alpha": 103.28, "beta": 102.42, "gamma": 90.19}, "sites": [["Mg", "1a", 0, 0, 0], ["Ni", "1c", 0, 0.5, 0], ["Co", "2i", 0.32, 0.176, 0.6522], ["O", "2i", 0.1498, 0.6241, 0.3345], ["O", "2i", 0.1789, 0.0417, 0.3454], ["O", "2i", 0.4898, 0.2389, 0.9643]], "relaxed_in": "r²SCAN+U (U = 2.4 eV on Ni and 2.3 eV on Co)", "starting_structure": "a calculated one from the Materials Project"}, "values": {"magnetic_order": "antiferromagnetic", "kind_of_order_is_decided_in_this_method": true, "net_moment_μB_per_formula_unit": 0.0, "site_moments_μB": {"Ni": [1.65, -1.65], "Co": [0.9, -0.9], "O1": [0.11, -0.11], "O2": [0.04, -0.04]}, "list_of_orders": [{"order": "spins opposed in half of the Co–Co pairs at 2.85 Å, none of the Co–Ni pairs at 4.87 Å and 2/3 at 4.98 Å", "energy_meV_per_magnetic_atom": -17.3}, {"order": "spins opposed in half of the Co–Co pairs at 2.85 Å, all of the Co–Ni pairs at 4.87 Å and 2/3 at 4.98 Å", "energy_meV_per_magnetic_atom": -17.2}, {"order": "spins opposed in 3/4 of the Co–Co pairs at 2.85 Å, all of the Co–Ni pairs at 4.87 Å and 2/3 at 4.98 Å", "energy_meV_per_magnetic_atom": -17.1}, {"order": "the ground state's order (spins opposed in 3/4 of the Co–Co pairs at 2.85 Å, all of the Co–Ni pairs at 4.87 Å and 1/3 at 4.98 Å)", "energy_meV_per_magnetic_atom": -15.6}, {"order": "Co opposed to Ni (spins opposed in none of the Co–Co pairs at 2.85 Å, all of the Co–Ni pairs at 4.87 Å and all at 4.98 Å)", "energy_meV_per_magnetic_atom": -13.9}, {"order": "parallel spins", "energy_meV_per_magnetic_atom": 0}]}, "ground_state": {"method": "r²SCAN+U", "program": "dft", "energy_above_hull_meV_per_atom": 133}, "notes_on_the_results": {"notes": ["By their coarse meshes of k-points, the list's energies can be several meV off.", "The crystal's relaxation began in space group C2/m with 10 atoms in the primitive cell, and didn't keep that symmetry.", "Another structure of this formula, one from the Materials Project in space group Cm, lies 8 meV per atom below the crystal.", "Spins are opposed in all of the Co–Co pairs at 2.83 Å and in 2/3 at 2.85 Å.", "This is the lowest state found from 19 collinear starts. The list's distances and energies, per Ni or Co atom, are from rougher runs with fewer k-points, on the structure relaxed from parallel spins. With the two compared states relaxed and with the full k-points, this state lies 27 meV per Ni or Co atom below parallel spins. The order that is lowest in the list has no final run to set against this one, so the pattern of the opposed spins is in doubt. The list leaves out further states, from −16.8 up.", "The electrons with a U may settle in several states, and this is the lowest that a search found in this cell. The orbitals with a U have less symmetry than the starting structure, and the atoms were free to follow. A run that starts from free atoms' orbitals, with high parallel spins, ends instead in a metal with moments of 2.5 μB. That lies 185 meV per atom above the lowest state that a search of the orbitals finds, with both on a starting guess that a learned potential had relaxed and DFT hadn't."]}}